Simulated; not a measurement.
{"material": "amorphous Ca₀.₉Zn₀.₁O₁ on Si", "family": "amorphous insulators on silicon, germanium and other cubic channels", "design": {"channel": "Si", "host": "Ca", "guest": "Zn", "share": 0.1, "nitrogen": 0}, "what": "one cell of amorphous Ca₀.₉Zn₀.₁O₁", "formula": "Ca51Zn6O57", "method": "Quenched from the melt with the learned potential PET-MAD, which also gave the vibrations, and relaxed with its cell in r²SCAN (our DFT code). The gap with vibrations is from one snapshot, so its difference from the gap at rest is noisy. A gap is at Γ. It passes over one filled level for every 20 anions, and up to as many empty ones that are spread over fewer than ten atoms. Our DFT code is version 0.2.0, and VASP is version 6.6.1, in our patched build r10. PET-MAD gives forces in two ways, as the gradient of its energy and by a quicker direct prediction, which needn't agree with it. This cell was quenched with the gradient, and the glasses in the method's own check against measurements with the direct forces. The optical permittivity is from r²SCAN in VASP.", "check_against_measurements": {"summary": "This method failed its check, against internal photoemission from one group on 12 channels and photoemission from seven groups on silicon. Between channels, a change in the insulator's conduction edge over the channel's valence edge was 0.68 eV off (root mean square), where 0.5 was allowed and predicting no change gives 0.70. A change of insulator was 0.69 eV off for electrons, against 0.64, and 0.87 for holes, against 0.92. Without silica, both were about twice as far off as predicting no change. Against internal photoemission, the conduction edges of insulators other than silica lay 0.5 eV too low on silicon, on average, and 0.5 eV too high on germanium. Barriers for holes were 0.7 eV too high on average, and Al₂O₃'s and HfO₂'s on silicon 0.9 to 2.3 eV too high. Nine of the alloy channels weren't compared, SiGe among them. The channel's gap, which the barrier for electrons subtracts, is unchecked, as are the density, the permittivity and the bonds.", "properties": {}}, "caveats": ["By our own rule, a cell is partly crystallised if its cations' strongest Bragg peak is over half a perfect crystal's. Glassy ones have 0.15 to 0.4 of it, and some lie between.", "The hybrid's gaps of these glasses can miss those of real films by about 2 eV either way. Silica's is 9.9 eV against a measured 8.9 (Afanas'ev and Stesmans, 2000)."], "quench_ps": 13.8, "partly_crystallised": false, "density_g_cm3": 3.161, "optical_permittivity_zz": 3.4, "gap_ev": {"r2scan": 3.001, "hse06": 3.937, "dielectric_dependent_pbe0": 5.041, "dielectric_dependent_pbe0_with_vibrations": 4.948}, "cations": {"Ca": {"anions_around": 5.176, "median_bond_angstrom": 2.34}, "Zn": {"anions_around": 3.5, "median_bond_angstrom": 1.936}}, "largest_force_left_ev_angstrom": 0.051, "structure_from_learned_potential": {"lattice_angstrom": [[12.083, 0.0, 0.0], [0.0, 12.083, 0.0], [0.0, 0.0, 12.083]], "sites_fractional": [["O", 0.446, 0.0964, 0.1662], ["O", 0.3861, 0.3497, 0.6485], ["Ca", 0.5014, 0.4779, 0.1169], ["Ca", 0.4681, 0.8126, 0.708], ["Ca", 0.0184, 0.4443, 0.6528], ["O", 0.6241, 0.7044, 0.7438], ["O", 0.9419, 0.875, 0.209], ["Ca", 0.1224, 0.8126, 0.2376], ["Ca", 0.565, 0.0079, 0.2752], ["O", 0.1467, 0.4714, 0.7922], ["Ca", 0.4918, 0.292, 0.7959], ["O", 0.1727, 0.9625, 0.3621], ["Ca", 0.4903, 0.0226, 0.5409], ["Ca", 0.1343, 0.1378, 0.4558], ["Ca", 0.5864, 0.7502, 0.4102], ["Ca", 0.9566, 0.165, 0.1667], ["Ca", 0.5579, 0.168, 0.0344], ["O", 0.6817, 0.0323, 0.9744], ["Ca", 0.904, 0.5933, 0.3543], ["O", 0.9292, 0.0485, 0.0057], ["O", 0.8158, 0.0947, 0.7706], ["O", 0.7876, 0.3993, 0.2967], ["Ca", 0.1711, 0.9137, 0.6875], ["Ca", 0.8305, 0.476, 0.1148], ["O", 0.5703, 0.1728, 0.6689], ["O", 0.1144, 0.7337, 0.6953], ["Zn", 0.6446, 0.4101, 0.9343], ["Ca", 0.5855, 0.8773, 0.9961], ["O", 0.8432, 0.8339, 0.7233], ["Ca", 0.4501, 0.2419, 0.2912], ["O", 0.2692, 0.7081, 0.3118], ["O", 0.4604, 0.8876, 0.3738], ["Ca", 0.755, 0.1322, 0.4087], ["O", 0.6545, 0.8604, 0.2124], ["Zn", 0.358, 0.0253, 0.864], ["Ca", 0.6502, 0.6886, 0.1328], ["Ca", 0.3833, 0.567, 0.3757], ["O", 0.0358, 0.6241, 0.2219], ["O", 0.0371, 0.0132, 0.5938], ["O", 0.5727, 0.3162, 0.1611], ["O", 0.1219, 0.2806, 0.5911], ["O", 0.8992, 0.582, 0.7174], ["Zn", 0.7165, 0.2829, 0.2162], ["Ca", 0.9234, 0.7155, 0.1002], ["Ca", 0.6258, 0.4781, 0.382], ["O", 0.4093, 0.167, 0.8984], ["Ca", 0.0452, 0.3618, 0.9415], ["O", 0.2225, 0.9489, 0.862], ["O", 0.2653, 0.8778, 0.1269], ["Ca", 0.5312, 0.2867, 0.5328], ["Ca", 0.057, 0.6314, 0.8482], ["Ca", 0.7046, 0.5624, 0.624], ["Ca", 0.7845, 0.6842, 0.8444], ["O", 0.8004, 0.6481, 0.219], ["Ca", 0.6185, 0.0477, 0.7878], ["O", 0.6527, 0.2615, 0.8918], ["Ca", 0.5341, 0.611, 0.8809], ["O", 0.5641, 0.142, 0.4091], ["Zn", 0.851, 0.4702, 0.8318], ["Ca", 0.838, 0.9993, 0.6129], ["Ca", 0.2754, 0.2399, 0.0045], ["O", 0.8143, 0.9659, 0.4318], ["Ca", 0.1091, 0.0501, 0.9717], ["O", 0.1382, 0.2104, 0.8697], ["O", 0.6799, 0.3961, 0.5484], ["O", 0.1861, 0.6568, 0.9821], ["O", 0.2286, 0.464, 0.3144], ["O", 0.8552, 0.1995, 0.5543], ["O", 0.9057, 0.3117, 0.0603], ["O", 0.2748, 0.2124, 0.3572], ["Ca", 0.8126, 0.8143, 0.3302], ["O", 0.5241, 0.617, 0.2593], ["Ca", 0.745, 0.2731, 0.687], ["Ca", 0.8389, 0.9442, 0.8801], ["Ca", 0.1876, 0.564, 0.1523], ["Ca", 0.2276, 0.3027, 0.7348], ["O", 0.9125, 0.5645, 0.957], ["O", 0.2084, 0.4041, 0.0519], ["Ca", 0.4333, 0.5284, 0.6315], ["Ca", 0.9136, 0.3319, 0.4311], ["O", 0.7707, 0.8001, 0.9909], ["Ca", 0.9445, 0.7224, 0.6022], ["O", 0.159, 0.1526, 0.1184], ["Ca", 0.3003, 0.8013, 0.9612], ["O", 0.4593, 0.4406, 0.927], ["O", 0.4762, 0.7229, 0.0289], ["O", 0.6918, 0.4914, 0.8016], ["Ca", 0.1607, 0.3068, 0.239], ["Ca", 0.4067, 0.7801, 0.2058], ["O", 0.5334, 0.61, 0.5062], ["Ca", 0.8217, 0.1943, 0.9345], ["O", 0.0023, 0.7525, 0.4258], ["O", 0.7588, 0.7108, 0.5017], ["Ca", 0.9998, 0.9367, 0.4162], ["O", 0.762, 0.1325, 0.2174], ["O", 0.9133, 0.3308, 0.7875], ["Ca", 0.991, 0.1767, 0.6936], ["O", 0.4769, 0.9218, 0.8562], ["Ca", 0.2856, 0.5185, 0.9081], ["Zn", 0.2359, 0.6412, 0.6749], ["Zn", 0.7068, 0.7988, 0.6357], ["O", 0.3691, 0.6446, 0.7708], ["Ca", 0.7973, 0.9673, 0.1236], ["Ca", 0.2944, 0.849, 0.4416], ["Ca", 0.1341, 0.601, 0.4091], ["O", 0.6141, 0.9255, 0.6298], ["O", 0.66, 0.527, 0.0377], ["O", 0.3412, 0.9131, 0.6081], ["Ca", 0.2724, 0.3661, 0.4747], ["O", 0.2722, 0.5634, 0.542], ["O", 0.9919, 0.4932, 0.4795], ["O", 0.458, 0.3951, 0.3998], ["O", 0.019, 0.2199, 0.3317], ["Ca", 0.2724, 0.0436, 0.2215]]}, "structure_after_r2scan": {"lattice_angstrom": [[11.938, 0.041, 0.067], [0.041, 12.227, -0.222], [0.067, -0.222, 12.055]], "sites_fractional": [["O", 0.4489, 0.0915, 0.171], ["O", 0.3878, 0.3488, 0.6513], ["Ca", 0.5018, 0.4747, 0.116], ["Ca", 0.4708, 0.8107, 0.7107], ["Ca", 0.0174, 0.4429, 0.6525], ["O", 0.6284, 0.6984, 0.7438], ["O", 0.9437, 0.8724, 0.2084], ["Ca", 0.1248, 0.8123, 0.2404], ["Ca", 0.5637, 0.0032, 0.2807], ["O", 0.1443, 0.4722, 0.7936], ["Ca", 0.4897, 0.2895, 0.7982], ["O", 0.1707, 0.9687, 0.3607], ["Ca", 0.4983, 0.0198, 0.5468], ["Ca", 0.1239, 0.1469, 0.4497], ["Ca", 0.5881, 0.7386, 0.4125], ["Ca", 0.9575, 0.1702, 0.1653], ["Ca", 0.5581, 0.165, 0.0402], ["O", 0.6839, 0.0314, 0.9738], ["Ca", 0.8979, 0.5981, 0.3551], ["O", 0.9305, 0.0505, 0.0046], ["O", 0.8163, 0.0954, 0.7709], ["O", 0.7906, 0.4107, 0.2902], ["Ca", 0.1687, 0.9116, 0.6898], ["Ca", 0.8306, 0.4814, 0.1139], ["O", 0.5725, 0.172, 0.6682], ["O", 0.1126, 0.7325, 0.7008], ["Zn", 0.6435, 0.4049, 0.9314], ["Ca", 0.5875, 0.8787, 0.0003], ["O", 0.8473, 0.8318, 0.7204], ["Ca", 0.4513, 0.239, 0.2946], ["O", 0.2717, 0.7081, 0.3162], ["O", 0.4674, 0.8819, 0.3804], ["Ca", 0.7592, 0.1348, 0.4059], ["O", 0.6529, 0.8623, 0.201], ["Zn", 0.3576, 0.0221, 0.8671], ["Ca", 0.6488, 0.6877, 0.1285], ["Ca", 0.3834, 0.5655, 0.3779], ["O", 0.0348, 0.6221, 0.2238], ["O", 0.0369, 0.0127, 0.5976], ["O", 0.5746, 0.3178, 0.1668], ["O", 0.121, 0.2848, 0.5887], ["O", 0.8932, 0.5803, 0.7183], ["Zn", 0.7285, 0.2869, 0.2078], ["Ca", 0.9276, 0.7142, 0.0989], ["Ca", 0.6243, 0.4713, 0.3758], ["O", 0.4117, 0.1628, 0.9006], ["Ca", 0.0381, 0.3689, 0.94], ["O", 0.2215, 0.9451, 0.8657], ["O", 0.2715, 0.8748, 0.1341], ["Ca", 0.5368, 0.2859, 0.5342], ["Ca", 0.0554, 0.6312, 0.8497], ["Ca", 0.7084, 0.5555, 0.6186], ["Ca", 0.789, 0.6919, 0.8408], ["O", 0.7995, 0.6533, 0.2161], ["Ca", 0.6155, 0.053, 0.7942], ["O", 0.6491, 0.2553, 0.8959], ["Ca", 0.5347, 0.6054, 0.8788], ["O", 0.5634, 0.1394, 0.413], ["Zn", 0.8408, 0.4714, 0.8287], ["Ca", 0.8296, 0.9973, 0.6127], ["Ca", 0.2718, 0.2466, 0.0003], ["O", 0.8102, 0.9682, 0.4288], ["Ca", 0.1079, 0.06, 0.9634], ["O", 0.1357, 0.2153, 0.8663], ["O", 0.6966, 0.3881, 0.5318], ["O", 0.181, 0.66, 0.9876], ["O", 0.2311, 0.466, 0.3133], ["O", 0.8585, 0.1972, 0.5538], ["O", 0.9, 0.3129, 0.0627], ["O", 0.2697, 0.2156, 0.3527], ["Ca", 0.8089, 0.8186, 0.3232], ["O", 0.5255, 0.6137, 0.2595], ["Ca", 0.7456, 0.2729, 0.6889], ["Ca", 0.8407, 0.9463, 0.8765], ["Ca", 0.19, 0.5656, 0.1552], ["Ca", 0.2257, 0.3053, 0.7326], ["O", 0.9104, 0.561, 0.9544], ["O", 0.2025, 0.4087, 0.0491], ["Ca", 0.4337, 0.5238, 0.6311], ["Ca", 0.8964, 0.344, 0.4363], ["O", 0.7796, 0.8042, 0.989], ["Ca", 0.9474, 0.7128, 0.5992], ["O", 0.159, 0.1584, 0.1148], ["Ca", 0.3003, 0.8009, 0.9645], ["O", 0.4552, 0.4381, 0.9299], ["O", 0.4787, 0.7218, 0.0273], ["O", 0.6783, 0.4677, 0.7858], ["Ca", 0.1566, 0.3129, 0.2392], ["Ca", 0.4109, 0.7781, 0.2092], ["O", 0.5388, 0.6022, 0.5083], ["Ca", 0.82, 0.1919, 0.9364], ["O", 0.0115, 0.756, 0.4288], ["O", 0.7628, 0.7065, 0.4963], ["Ca", 0.0002, 0.9347, 0.4241], ["O", 0.7664, 0.1357, 0.2145], ["O", 0.9115, 0.3332, 0.7863], ["Ca", 0.9896, 0.1765, 0.6916], ["O", 0.4782, 0.9199, 0.8606], ["Ca", 0.2831, 0.5206, 0.9097], ["Zn", 0.2376, 0.6427, 0.6771], ["Zn", 0.7097, 0.7927, 0.6357], ["O", 0.3702, 0.643, 0.7739], ["Ca", 0.8022, 0.9671, 0.1205], ["Ca", 0.2945, 0.8578, 0.4413], ["Ca", 0.1335, 0.6029, 0.4102], ["O", 0.6205, 0.9231, 0.638], ["O", 0.6599, 0.5261, 0.0308], ["O", 0.3436, 0.912, 0.6125], ["Ca", 0.2719, 0.3673, 0.4744], ["O", 0.2716, 0.5604, 0.5433], ["O", 0.9845, 0.5048, 0.4852], ["O", 0.4562, 0.3923, 0.4074], ["O", 0.011, 0.2338, 0.3312], ["Ca", 0.2685, 0.0471, 0.2176]]}, "run_times": ["r²SCAN and HSE06 on the channel's crystal in our DFT code (8 atoms): 26 s on 16 vCPUs (Intel Xeon).", "melt and quench of the insulator on the channel with PET-MAD, 10 runs (230 atoms): 686 to 2,112 s each on 16 vCPUs (AMD EPYC, Intel Xeon).", "r²SCAN relaxation of the stack in our DFT code, 10 runs (230 atoms): 147 to 583 s each on 16 vCPUs (AMD EPYC, Intel Xeon).", "melt, quench and vibrations of the glass with PET-MAD, on its energy's gradient, 6 runs (114 atoms): 3,669 to 3,876 s each on 4 vCPUs (AMD EPYC).", "r²SCAN relaxation of the glass in our DFT code, 6 runs (114 atoms): 105 to 1,003 s each on 16 vCPUs (AMD EPYC).", "levels of the glass in our DFT code, once with HSE06 and twice with dielectric-dependent PBE0, 6 runs (114 atoms): 354 to 855 s each on 16 vCPUs (AMD EPYC, Intel Xeon)."]}